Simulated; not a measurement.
{"formula": "Cs3K2OsO6", "space_group": "C2/m", "property": "plasma frequency and Fermi velocity", "method": {"name": "r²SCAN", "program": "The DFT code and BoltzTraP2 26.3.1", "known_error": "In our tests on 28 metals, its plasma frequencies missed the measured ones by 13% in the median and were mostly too high, most of all in the magnets Fe and FeSn, at 1.7 and 2.6 times the measured."}, "notes": ["BoltzTraP2 interpolated the bands from 654 irreducible k-points. The sums over the Fermi surface are at 300 K, without spin–orbit coupling. The plasma frequency is Drude's, unscreened. All electrons are taken to have one mean free path λ, which isn't calculated. Correlations that make electrons heavier are left out.", "These are the figures of the magnetic order that is given, and can change much with that order.", "The remaining notes are on the crystal's structure and ground state.", "Without a U, r²SCAN can turn an insulating oxide or halide with moments into a metal.", "The magnetic orders were compared without spin–orbit coupling, which is strong on Os, and can change which is lowest.", "r²SCAN can give a metal moments that are too large, or that the real one lacks, and can choose the wrong order."], "caution": "Some of these results are doubtful; see the notes after them.", "values": {"plasma_frequency_eV": 0.36, "rms_fermi_velocity_1e5_m_per_s": 0.66, "resistivity_times_mean_free_path_1e-16_ohm_m2": 276, "lowest_plasma_frequency_eV": 0.27, "highest_plasma_frequency_eV": 0.4, "resistivity_times_mean_free_path_along_best_axis_1e-16_ohm_m2": 223, "resistivity_times_mean_free_path_along_worst_axis_1e-16_ohm_m2": 428, "spin_polarisation_of_current_percent": 100}, "structure": {"cell": {"a": 6.53, "b": 11.301, "c": 6.679, "beta": 108.57}, "sites": [["Cs", "2a", 0, 0, 0], ["Cs", "4g", 0, 0.3295, 0], ["K", "4h", 0, 0.1659, 0.5], ["Os", "2d", 0, 0.5, 0.5], ["O", "4i", 0.3202, 0, 0.6809], ["O", "8j", 0.1773, 0.3804, 0.668]], "relaxed_in": "r²SCAN", "starting_structure": "a calculated one from the Alexandria database"}, "ground_state": {"method": "r²SCAN", "program": "dft", "energy_above_hull_meV_per_atom": 12, "magnetic_order": "ferromagnetic", "kind_of_order_is_decided_in_this_method": false}, "notes_on_the_results": {"notes": ["The plasma frequency is 0.40 eV at 5° from [101], 0.39 at 7° from [10−1] and 0.27 along b, with a root mean square of 0.36.", "The resistivity times λ is 223 × 10⁻¹⁶ Ω m² at 11° from [101], 246 at 10° from [10−1] and 428 along b, with a harmonic mean of 276.", "The mean plasma frequency is 0.36 eV for the majority spin and 0.00 eV for the minority spin, which add in squares. In these sums the two spins have 0.22 and 0.00 states per eV and atom. With one relaxation time, the current's spin polarisation is 100%, in favour of the majority spin.", "In this method it has few carriers, whose number rests on a slight overlap of the bands, so these figures are only rough.", "The remaining notes are on the crystal's structure and ground state.", "The magnetic order is undecided, since the lowest states are too close to rank with confidence.", "Spin–orbit coupling takes the ground state's density of states at the Fermi level from 0.28 to 0.34 per eV per atom."]}, "run_times": {"this_property": ["r²SCAN single point with band energies, 5 runs (12 atoms, 8×8×8 k-mesh, spin-polarised): from 41 s (bands at 94 k-points) to 97 s (bands at 654 k-points) on 16 vCPUs (Intel Xeon), summing to 5.6 min.", "BoltzTraP2, band interpolation and Boltzmann transport, 3 runs (12 atoms, 5 bands): from 3 s (94 irreducible k-points) to 4 s (654 irreducible k-points) on 4 vCPUs (AMD EPYC), summing to 11 s.", "Together these used 91 vCPU-minutes."]}}